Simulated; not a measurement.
{"formula": "ZnS", "space_group": "P6_3mc", "property": "self-trapping of a carrier as a small polaron", "of": {"carrier": "hole"}, "method": {"name": "r²SCAN supercell at one k-point, searched from several distortions in PBEsol, with the carrier's self-interaction avoided by taking its energy from an orbital of the distorted, neutral cell and its forces from a run with a twentieth of it", "program": "VASP 6.6.1, with our DFT code for the permittivities", "known_error": "In 34 cases in oxides and halides, of which only three were free holes, it agreed with measurement on whether a carrier traps itself."}, "notes": ["Only a few of the crystal's bonds and sites were distorted, so a trap elsewhere isn't ruled out.", "The remaining notes are on the crystal's structure and ground state.", "The gap in r²SCAN is typically 20 to 30% too narrow, by our tests."], "caution": "Some of these results are doubtful; see the notes after them.", "structure": {"cell": {"a": 3.81, "c": 24.913}, "sites": [["Zn", "2a", 0, 0, 0], ["Zn", "2b", "1/3", "2/3", 0.1249], ["Zn", "2b", "1/3", "2/3", 0.3751], ["Zn", "2b", "1/3", "2/3", 0.75], ["S", "2a", 0, 0, 0.0937], ["S", "2b", "1/3", "2/3", 0.2186], ["S", "2b", "1/3", "2/3", 0.4688], ["S", "2b", "1/3", "2/3", 0.8438]], "relaxed_in": "r²SCAN", "starting_structure": "a measured one from the Crystallography Open Database"}, "values": {"trapping_energy_eV": 0.0}, "ground_state": {"method": "r²SCAN", "program": "our DFT code", "energy_above_hull_meV_per_atom": 0, "magnetic_order": "none"}, "notes_on_the_results": {"notes": ["The supercell has 112 atoms, and its images lie 10.1 Å apart. In that cell, at one mean-value k-point, away from Γ, VASP relaxed five starting distortions with PBEsol, in which none bound the hole, and then the likeliest of them with r²SCAN. In r²SCAN, at that k-point, the undistorted cell's highest filled orbital is 74% on S and 26% on Zn, counting only what lies within spheres about the atoms.", "No self-trapped hole was found. From the likeliest starting structure it spread too far to count as localised in both functionals, even when the forces that it exerts on the atoms were artificially increased. So the trapping energy is given as 0. A large polaron, wider than the cell, isn't ruled out.", "A starting distortion around a single atom was calculated for S and Zn. A lower state may have been missed, since the starting structures covered two of the four sites of S and two of the four sites of Zn. The valence-band top is mixed with Zn's 3d levels, which r²SCAN puts too high. That favours a free hole, so a hole that would trap itself may have been missed.", "Another form of this crystal is 1 meV per atom lower, so this one may be unstable to a distortion that this supercell can't hold."]}, "run_times": {"this_property": ["Our DFT code, r²SCAN single point (16 atoms, 36 k-points): 8 s on 4 vCPUs (Intel Xeon 6975P-C).", "Our DFT code, r²SCAN DFPT Γ-point phonons, permittivity and Born charges with their ground state (16 atoms, 98 k-points, further k-points of its own for the field's response): 97 s on 16 vCPUs (AMD EPYC).", "pydefect, finite-size charge corrections, 3 runs: 5 to 8 s each on 4 vCPUs (AMD EPYC), summing to 18 s."]}}